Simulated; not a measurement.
{"series": "Al adatoms on Cu(111), under strain", "what_changes": "the biaxial strain", "about": "These values are gathered from the members' own records, and the series may have further members that aren't given here. A pair of members is compared in the methods that have both. The methods disagree on it if two put it in opposite orders, each by more than any stated margin, and it's otherwise too close to tell if one is within that margin. Signs are counted likewise. A percentage is null where the mean size is within the margin. Agreement between methods doesn't show that they're right.", "quantities": [{"quantity": "barrier for hopping, in the easiest direction, in eV", "methods_and_checks": [{"for": ["3% of biaxial compression", "1.5% of biaxial compression", "1.5% of biaxial tension", "3% of biaxial tension"], "about": "Plane-wave PAW in the DFT code. Sites and paths were searched on a learned potential that was corrected to each member's first method, and were converged in every semilocal one, while any hybrid's values are single points. A barrier for hopping is the highest saddle on the lowest route that was found from the adatom's lowest site to a copy of it, less that site's energy. On flat faces, mostly of metals, r²SCAN+rVV10's barriers have a median error of 26% against 87 measurements, which misses our mark of 20%. No strained, capped, alloyed or partly covered metal was among them."}, {"for": ["no strain"], "about": "Plane-wave PAW in the DFT code. Sites and paths were searched on a learned potential that was corrected to each member's first method, and were converged in every semilocal one, while any hybrid's values are single points. A barrier for hopping is the highest saddle on the lowest route that was found from the adatom's lowest site to a copy of it, less that site's energy. On flat faces, mostly of metals, r²SCAN+rVV10's barriers have a median error of 26% against 87 measurements, which misses our mark of 20%."}], "members": [{"member": "3% of biaxial compression", "r²SCAN+rVV10": 0.042, "PBEsol": 0.041, "RPBE": 0.04}, {"member": "1.5% of biaxial compression", "r²SCAN+rVV10": 0.047, "PBEsol": 0.046, "RPBE": 0.043}, {"member": "no strain", "r²SCAN+rVV10": 0.049, "PBEsol": 0.048, "RPBE": 0.044}, {"member": "1.5% of biaxial tension", "r²SCAN+rVV10": 0.047, "PBEsol": 0.047, "RPBE": 0.043}, {"member": "3% of biaxial tension", "r²SCAN+rVV10": 0.041, "PBEsol": 0.041, "RPBE": 0.036}], "agreement": {"margin": 0.02, "all methods": {"on_each_member's_sign": {"agree": 5, "disagree": 0}, "on_each_pair's_order": {"agree": 0, "disagree": 0, "too_close_to_tell": 10}}, "PBEsol against r²SCAN+rVV10": {"on_each_member's_sign": {"agree": 5, "disagree": 0}, "on_each_pair's_order": {"agree": 0, "disagree": 0, "too_close_to_tell": 10}, "mean_difference": -0.0006, "mean_absolute_difference_as_percent_of_the_mean_size": 1.3, "mean_absolute_difference_in_changes_between_members_as_percent_of_their_mean_size": null}, "RPBE against r²SCAN+rVV10": {"on_each_member's_sign": {"agree": 5, "disagree": 0}, "on_each_pair's_order": {"agree": 0, "disagree": 0, "too_close_to_tell": 10}, "mean_difference": -0.004, "mean_absolute_difference_as_percent_of_the_mean_size": 8.8, "mean_absolute_difference_in_changes_between_members_as_percent_of_their_mean_size": null}}}, {"quantity": "adsorption energy, in eV", "methods_and_checks": ["Plane-wave PAW in the DFT code. Sites and paths were searched on a learned potential that was corrected to each member's first method, and were converged in every semilocal one, while any hybrid's values are single points. An adsorption energy is from the clean slab and the free atom, and is negative where the atom binds. Against 26 measured adsorption energies of metal atoms, nearly all on metals, r²SCAN+rVV10's median error is 26% (0.53 eV; always guessing the measured median gives 15%), and it binds too strongly in 21. That misses our mark of 10%."], "members": [{"member": "3% of biaxial compression", "r²SCAN+rVV10": -3.178, "PBEsol": -3.24, "RPBE": -2.523}, {"member": "1.5% of biaxial compression", "r²SCAN+rVV10": -3.281, "PBEsol": -3.333, "RPBE": -2.579}, {"member": "no strain", "r²SCAN+rVV10": -3.33, "PBEsol": -3.386, "RPBE": -2.638}, {"member": "1.5% of biaxial tension", "r²SCAN+rVV10": -3.361, "PBEsol": -3.424, "RPBE": -2.643}, {"member": "3% of biaxial tension", "r²SCAN+rVV10": -3.319, "PBEsol": -3.393, "RPBE": -2.599}], "agreement": {"margin": 0.02, "all methods": {"on_each_member's_sign": {"agree": 5, "disagree": 0}, "on_each_pair's_order": {"agree": 7, "disagree": 0, "too_close_to_tell": 3}}, "PBEsol against r²SCAN+rVV10": {"on_each_member's_sign": {"agree": 5, "disagree": 0}, "on_each_pair's_order": {"agree": 9, "disagree": 0, "too_close_to_tell": 1}, "mean_difference": -0.0614, "mean_absolute_difference_as_percent_of_the_mean_size": 1.9, "mean_absolute_difference_in_changes_between_members_as_percent_of_their_mean_size": 12.3}, "RPBE against r²SCAN+rVV10": {"on_each_member's_sign": {"agree": 5, "disagree": 0}, "on_each_pair's_order": {"agree": 7, "disagree": 0, "too_close_to_tell": 3}, "mean_difference": 0.697, "mean_absolute_difference_as_percent_of_the_mean_size": 21.2, "mean_absolute_difference_in_changes_between_members_as_percent_of_their_mean_size": 37.6}}}]}